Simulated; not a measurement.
{"formula": "ScMnFeSi2", "space_group": "I-4m2", "property": "electric field gradients and quadrupole couplings", "method": {"name": "r²SCAN", "program": "dft", "known_error": "In our tests on 74 crystals, none a known magnet or with a U, 83 quadrupole couplings lay typically 10% from the measured ones, but small ones can be far off, and in four salts with nearly degenerate d orbitals Fe's Mössbauer splittings were mostly 1.6 to 3 times too large."}, "notes": ["The gradients are for atoms at rest. Vzz is the tensor's principal value of largest size. A coupling is the size of eQVzz/h, for the isotope's tabulated quadrupole moment Q (Stone, IAEA, INDC(NDS)-0833, 2021).", "The gradients are those of the magnetic state, whose order, uneven filling of the orbitals or slight distortion can give a site a gradient or an asymmetry that the structure's symmetry forbids. Where it makes a site's atoms differ, the largest is given. An NQR line leaves out the hyperfine field of that order, which would split it.", "The remaining notes are on the crystal's structure and ground state.", "r²SCAN puts the magnetic metals Cr, Fe and Co too low in energy beside many of their compounds, so one that has been made can seem unstable, most of all where that element is among its competing phases.", "r²SCAN can give a metal moments that are too large, or that the real one lacks, and can choose the wrong order."], "caution": "Some of these results are doubtful; see the notes after them.", "values": {"sites": {"Sc": {"Vzz_1e21_V_per_m2": -0.63, "asymmetry": 0.0, "Vzz_axis": "along c", "isotope": "45Sc", "quadrupole_coupling_size_MHz": 3.33, "highest_NQR_line_MHz": 0.714}, "Mn": {"Vzz_1e21_V_per_m2": 1.81, "asymmetry": 0.0, "isotope": "55Mn", "quadrupole_coupling_size_MHz": 14.4, "highest_NQR_line_MHz": 4.33}, "Fe": {"Vzz_1e21_V_per_m2": -0.77, "asymmetry": 0.0}, "Si": {"Vzz_1e21_V_per_m2": -0.57, "asymmetry": 0.29}}}, "structure": {"cell": {"a": 3.71, "c": 10.416}, "sites": [["Sc", "2a", 0, 0, 0], ["Mn", "2c", 0, 0.5, 0.25], ["Fe", "2d", 0, 0.5, 0.75], ["Si", "4e", 0, 0, 0.3889]], "relaxed_in": "r²SCAN", "starting_structure": "a calculated one from the Alexandria database"}, "ground_state": {"method": "r²SCAN", "program": "dft", "energy_above_hull_meV_per_atom": 3, "magnetic_order": "ferromagnetic"}, "notes_on_the_results": {"notes": ["At Mn, Fe and Si, a coarser mesh of k-points may change the gradient by up to a quarter, or by 0.04 × 10²¹ V/m² where it is small."]}, "run_times": {"this_property": ["r²SCAN single point with electric field gradients (5 atoms, 6,561 k-points, spin-polarised): 53 s on 16 vCPUs (AMD EPYC).", "r²SCAN single point with electric field gradients (5 atoms, 2,700 k-points, spin-polarised): 82 s on 4 vCPUs (AMD EPYC).", "Together these used 20 vCPU-minutes."]}}